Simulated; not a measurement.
{"formula": "NiZr2Se4", "space_group": "C2/m", "property": "relaxed structure and formation energy", "method": {"name": "r²SCAN", "program": "dft", "known_error": "On magnetic metals in our tests, it missed measured formation enthalpies by 0.08 eV per atom and volumes by 2% on average. Its competing phases and elements may have used any of our builds. Put on one zero, their energies agreed within 0.13 meV per atom in nine of ten, but about one magnetic run in fifty ended in another state."}, "notes": ["A learned potential took the relaxation's first steps, and DFT finished it. No distortion of lower symmetry was looked for, except any that an order of spins or orbitals brings, so the crystal may be unstable against one.", "The hull is built from a list of measured and predicted phases of these elements, in the same method. Most of those were relaxed by a learned potential and then loosely by DFT, which in a few left the potential's cell as it was.", "In our tests the cohesive energies of 22 transition metals missed by 0.4 eV per atom on average, and a compound carries its elements' errors in proportion.", "The states at the Fermi level are averaged over about 0.1 eV.", "A label such as Se1 counts that element's sites, in the structure's order.", "The relaxed crystal is itself among the listed phases, one from the Materials Project.", "Without a U, r²SCAN can turn an insulating sulfide or selenide with moments into a metal, as r²SCAN did GaV₄S₈ in our tests, though most such metals had no gap in HSE06 either.", "r²SCAN can give a metal moments that are too large, or that the real one lacks, and can choose the wrong order."], "structure": {"cell": {"a": 13.798, "b": 3.725, "c": 6.448, "beta": 117.74}, "sites": [["Ni", "2a", 0, 0, 0], ["Zr", "4i", 0.2545, 0, 0.2494], ["Se", "4i", 0.1144, 0, 0.7871], ["Se", "4i", 0.3838, 0, 0.7197]], "relaxed_in": "r²SCAN", "before_relaxation": {"source": "a calculated one from the Materials Project", "space_group": "C2/m", "cell": {"a": 13.696, "b": 3.746, "c": 6.449, "beta": 117.67}, "sites": [["Ni", "2a", 0, 0, 0], ["Zr", "4i", 0.2524, 0, 0.2501], ["Se", "4i", 0.1129, 0, 0.7841], ["Se", "4i", 0.3862, 0, 0.7194]]}}, "values": {"formation_energy_eV_per_atom": -1.253, "energy_above_hull_meV_per_atom": 99, "cohesive_energy_eV_per_atom": 4.99, "band_gap_eV": 0.0, "states_at_fermi_level_per_eV_per_atom": 0.27, "unenhanced_sommerfeld_coefficient_mJ_per_K2_per_mol_of_atoms": 0.64, "density_g_per_cm3": 6.31, "volume_Å3_per_atom": 20.95, "magnetic_order": "antiferromagnetic", "kind_of_order_is_decided_in_this_method": true, "net_moment_μB_per_formula_unit": 0.0, "dimensions_of_bonding": 3, "is_polar": false, "nearest_neighbours_Å": {"Ni–Se": 2.53, "Zr–Se": 2.68}, "neighbours": {"Ni": "6 Se (2 at 2.53 and 4 at 2.57 Å) and 2 Zr at 3.11 Å [NiSe₆ octahedron]", "Zr": "6 Se at 2.68 to 2.74 Å and 1 Ni at 3.11 Å [ZrSe₆ octahedron, angles 85 to 94°]", "Se1": "1 Ni at 2.53 Å and 3 Zr (2 at 2.68 and 1 at 2.69 Å)", "Se2": "2 Ni at 2.57 Å and 3 Zr (1 at 2.71 and 2 at 2.74 Å)"}, "shortest_distances_of_other_pairs_Å": {"Zr–Zr": 3.67, "Ni–Ni": 3.73}, "lowest_mixture_of_other_formulas": [{"formula": "ZrSe2", "space_group": "P-3m1", "share_of_atoms": 0.857, "formation_energy_eV_per_atom": -1.577, "structure_is_from": "the Materials Project"}, {"formula": "Ni", "share_of_atoms": 0.143}], "energy_above_that_mixture_meV_per_atom": 99}, "notes_on_the_results": {"notes": ["Through its 6 Se, Ni shares faces with 2 Zr, edges with 2 Ni, and corners with 12 Zr. Through its 6 Se, Zr shares a face with 1 Ni, edges with 6 Zr, and corners with 6 Ni.", "The formation energy is relative to ferromagnetic fcc Ni, ω-Zr (lower in r²SCAN than its usual form) and trigonal Se.", "Another structure of this formula, one built by analogy with a form of NiZr₂S₄, in space group Cm, lies 72 meV per atom below the crystal. That structure has a formation energy of −1.325 eV per atom and 22.0 Å³ per atom, and is listed with 7 atoms in its primitive cell. On its own mesh of k-points, that structure's gap is zero in r²SCAN.", "It has no gap, as the valence and conduction bands overlap, by at least 0.36 eV."]}, "run_times": {"relaxation_and_ground_state": ["The learned potential PET-OMat, first guess at the structure, which DFT may not use (7 atoms): 9 s on 4 vCPUs (AMD EPYC).", "r²SCAN single point, 10 runs (7 atoms): from 12 s (240 k-points, light settings) to 52 s (60 k-points, spin-polarised) on 4 vCPUs (Intel Xeon), summing to 5.8 min.", "r²SCAN single point, 12 runs (spin-polarised): from 13 s (14 atoms, 135 k-points, light settings) to 59 s (28 atoms, 72 k-points, light settings) on 16 vCPUs (Intel Xeon), summing to 6.2 min.", "r²SCAN relaxation, 2 runs (spin-polarised): 27 s (7 atoms, 288 k-points, 7 steps) and 31 s (14 atoms, 160 k-points, 4 steps) on 16 vCPUs (Intel Xeon).", "r²SCAN single point with band energies, 3 runs (14 atoms, 384 k-points, spin-polarised): from 40 s (bands at 15 k-points) to 2.2 min (bands at 236 k-points) on 16 vCPUs (Intel Xeon), summing to 3.7 min.", "Together these used 3.3 vCPU-hours."]}}